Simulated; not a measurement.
{"about": "The threshold displacement energy is the least kinetic energy that one atom of a crystal has to be given for a defect to be left behind. It decides which ions and electrons damage the crystal in plasma etching, ion implantation and electron microscopy, and it depends strongly on the direction of the kick.", "case": "Si, bonded to 4 O, in SiO2 (α-quartz structure), kicked in one direction (random direction 2, along [−0.06 −0.94 1 0.29], 48° from pointing at a bonded neighbour)", "series": ["Displacing Si, bonded to 4 O, in SiO2 (α-quartz structure), as the kick's direction (indexed in hexagonal axes) changes", "Displacing an atom A, bonded to 4 X, in crystals AX2 of the α-quartz structure, with the kick's direction fixed (random direction 2, along [−0.06 −0.94 1 0.29], 48° from pointing at a bonded neighbour), as the crystal changes"], "method": "Born–Oppenheimer molecular dynamics in r²SCAN, in VASP (plane waves to 400 eV, the PAW files Si_GW, O_GW_new, the Γ point alone, no spin, and Gaussian smearing of 0.1 eV), in a cell of 180 atoms at the lattice constants of r²SCAN. One atom of the relaxed crystal is given the kick, and our own velocity Verlet integrator moves the atoms on VASP's forces. Friction on the half of the atoms that lie farthest from the kick stands in for the rest of the crystal. A trajectory ends once every atom is back on a site of its own element, though not necessarily its first one, or once the damage has stopped changing. What is left is then relaxed, and counts as damage if an atom is still out of place and the cell lies over 0.5 eV above the perfect one. The kick is raised in strides of 20%, or more while no atom gets far, and the first stride that leaves damage is halved. Where an atom first went over 1.8 bonds and came back, at under two thirds of the threshold, the kicks 9.5% on either side are tried too.", "limits": "The nuclei are classical and start at rest, with no thermal or zero-point motion, which would blur the threshold. The electrons stay in their lowest state without spin, so excited states and doping play no part. The cell as a whole is neutral, though a vacancy and an interstitial in it can take opposite charges. Damage counts as lasting if it's still there at the end, however small the barrier to its healing, so much of it may not survive at room temperature. A stronger kick doesn't always leave more damage, and a narrow window of damage can be missed between the kicks that were tried, or below them.", "tests_of_the_method": "The cell's size, the friction and the rules for ending a trajectory were tested without DFT, on 180 thresholds in eight classical models of Si, diamond, SiC, GaN, CdTe, quartz and MgO, against longer runs in cells of about 4,000 atoms with no friction, and with the damage relaxed in both. Of the thresholds for any damage, 60% were the same and 86% within 20%, but 8% differed by over a factor of 1.5, and those for a vacancy and an interstitial did about as well. In the same models a search in steps of 9.5% found a lower window of damage in a tenth of the cases, a median 30% lower. The PAW files' errors at short range are from two free atoms' energy in r²SCAN, in VASP at 400 eV, less that with all electrons, in PySCF. Of 24 relaxed vacancy–interstitial pairs that were drawn at random (in Al2O3, AlN, GaAs, Ge, MgO, Si3N4, SiC, SiGe, SiO2), and run for 0.5 ps at about 250 K, 24 lasted. ", "lab_check": "In oxides this method missed its check against measurements. It sets r²SCAN's least threshold for a vacancy and an interstitial, over 10 to 16 directions, against one study's least threshold for each atom, as measured by irradiation with electrons: Al in Al2O3, 16.4 against 18 eV (−9%, Radiation Effects 74, 181 (1983)); O in Al2O3, 21.6 against 76 eV (−72%, Radiation Effects 74, 181 (1983)); O in MgO, 19.7 against 49 eV (−60%, J. Chem. Phys. 90, 807 (1989)). Other measurements for O in Al2O3 run from 40 to 90 eV. The median error is 60%, against a pass mark of 25%. Of the 3 pairs whose measured values differ by a factor of 1.5 or more, 3 are in the right order, against a mark of 80%, and the error in their log ratios is 81% of those ratios' size, against a mark of 50%. That is 3 of the 6 atoms that were planned, and the rest were left out for their cost and their little use in chips. Our damage may be among any element and has to last only a picosecond or less, whereas a measurement is put down to one element, and sees only defects that last far longer. The cause of the miss isn't known. These lowest pairs were each run for 0.5 ps at about 280 K and at 890 K. That of O in Al2O3 healed in one of its two runs, but the next lowest, at 23.7 eV, lasted, as did the other two.", "crystal_in_r²SCAN": {"name": "SiO2 (α-quartz structure)", "axes_in_which_directions_are_indexed_Å": {"a": [4.908, 0.0, 0.0], "b": [-2.454, 4.25, 0.0], "c": [0.0, 0.0, 5.402]}, "volume_per_atom_Å³": 12.52, "masses_Da": {"Si": 28.08, "O": 16.0}, "shortest_distance_between_the_supercell's_images_Å": 14.1, "the_struck_atom's_bonds_Å": {"O": [1.62, 1.62, 1.62, 1.62]}, "the_struck_atom's_Bader_charge": 3.23, "mean_Bader_charges": {"Si": 3.23, "O": -1.62}}, "direction": {"name": "random direction 2, along [−0.06 −0.94 1 0.29], 48° from pointing at a bonded neighbour", "unit_vector": [-0.052, -0.981, 0.189], "atoms_near_its_line": [{"element": "O", "ahead_Å": 0.75, "aside_Å": 1.43}, {"element": "O", "ahead_Å": 1.07, "aside_Å": 1.21}]}, "threshold_displacement_energy_in_r²SCAN": {"for_any_lasting_damage": {"eV": 34.2, "between_eV": [32.6, 35.7]}, "for_a_vacancy_and_an_interstitial": {"eV": 34.2, "between_eV": [32.6, 35.7]}, "about": "Each is the middle of the two kicks that it lies between. The second needs an empty site: one that is left over when as many sites as possible are each given an atom of their own, within 0.8 of their shortest bond, or 0.65 for an atom of another element that has a nearer site. In this open network, an atom with up to four neighbours also fills its first site while it keeps half of them, and has no bond to its own element. And a left-over site with up to four neighbours counts as empty only if the changes in all the atoms' coordination numbers, taken without sign and with 2 more for each bond between anions, add up to more than its own number of neighbours. Otherwise the network is taken to have only switched bonds. The second is usually sought up to three times the first, or 153 eV. The first also counts switched bonds and swapped atoms, if they cost over 0.5 eV. Either counts damage among any of the crystal's elements, and not only the struck one."}, "kicks_tried_in_r²SCAN": [{"kick_eV": 11.9, "outcome": "no damage: the crystal healed", "farthest_move_of_the_struck_atom_Å": 0.94, "most_kinetic_energy_of_another_atom_eV": 1.4, "fs": 51, "steps": 19, "drift_in_energy_as_percent_of_the_kick": 0.7}, {"kick_eV": 17.2, "outcome": "no damage: the crystal healed", "farthest_move_of_the_struck_atom_Å": 1.39, "most_kinetic_energy_of_another_atom_eV": 1.8, "fs": 110, "steps": 42, "drift_in_energy_as_percent_of_the_kick": 1.7}, {"kick_eV": 20.6, "outcome": "no damage: the crystal healed", "farthest_move_of_the_struck_atom_Å": 1.87, "most_kinetic_energy_of_another_atom_eV": 2.1, "fs": 137, "steps": 58, "drift_in_energy_as_percent_of_the_kick": 2.6}, {"kick_eV": 24.8, "outcome": "no damage: the crystal healed", "farthest_move_of_the_struck_atom_Å": 3.35, "most_kinetic_energy_of_another_atom_eV": 3.4, "fs": 291, "steps": 108, "drift_in_energy_as_percent_of_the_kick": 1.8}, {"kick_eV": 29.7, "outcome": "no damage: the crystal healed", "farthest_move_of_the_struck_atom_Å": 3.62, "most_kinetic_energy_of_another_atom_eV": 2.6, "fs": 268, "steps": 109, "drift_in_energy_as_percent_of_the_kick": 0.7}, {"kick_eV": 32.6, "outcome": "no damage: the crystal healed", "farthest_move_of_the_struck_atom_Å": 4.1, "most_kinetic_energy_of_another_atom_eV": 3.2, "fs": 308, "steps": 130, "drift_in_energy_as_percent_of_the_kick": 0.2}, {"kick_eV": 35.7, "outcome": "damage (empty sites: 1 Si; atoms between sites or sharing one: 4 O and 2 Si; atoms that are shifted, but keep their neighbours: 1 O)", "farthest_move_of_the_struck_atom_Å": 5.29, "most_kinetic_energy_of_another_atom_eV": 2.7, "stored_energy_eV": 11.9, "fs": 458, "steps": 164, "drift_in_energy_as_percent_of_the_kick": 0.8}], "course_of_the_weakest_damaging_kick_in_r²SCAN": {"kick_eV": 35.7, "columns": ["fs", "the struck atom's distance from its site, Å", "its kinetic energy, eV", "the cell's potential energy, eV"], "rows": [[3.59, 0.54, 29.18, 6.19], [5.07, 0.75, 25.22, 9.15], [7.46, 1.04, 20.97, 11.28], [11.05, 1.46, 17.88, 13.77], [17.09, 2.08, 13.79, 17.85], [25.19, 2.8, 10.09, 21.51], [37.63, 3.71, 5.96, 24.42], [55.69, 4.39, 1.75, 26.43], [81.59, 5.03, 0.91, 26.88], [122.85, 5.27, 0.06, 27.12], [186.17, 4.07, 0.47, 24.41], [275.55, 3.11, 0.35, 20.7], [412.98, 2.88, 0.11, 17.18]], "highest_potential_energy": {"eV": 29.33, "as_percent_of_the_kick": 82, "fs": 98.7, "the_struck_atom's_distance_from_its_site_Å": 5.25}, "most_kinetic_energy_of_another_atom": {"element": "O", "eV": 2.69, "fs": 8.3}, "closest_approaches_Å": {"O–O": 1.34, "O–Si": 1.32, "Si–Si": 2.11}, "error_of_the_PAW_files_for_two_free_atoms_that_close_as_percent_of_the_kick": {"O–O": 0.1, "O–Si": 0.3}}, "what_it_leaves_in_r²SCAN": {"kick_eV": 35.7, "the_struck_atom_ends": "between sites, 2.7 Å from its start", "empty_sites": [{"element": "Si", "from_the_struck_atom's_site_Å": 0.0}], "atoms_out_of_place": 7, "the_six_that_moved_most": [{"atom": "the struck Si (number 0)", "moved_Å": 2.74, "nearest_site": "O", "from_that_site_Å": 0.95, "from_the_nearest_empty_site_or_its_periodic_image_Å": 2.74, "neighbours_Å": [["O", 1.64], ["O", 1.64], ["O", 1.64], ["Si", 2.38]]}, {"atom": "another Si (number 101)", "moved_Å": 1.9, "nearest_site": "O", "from_that_site_Å": 1.57, "from_the_nearest_empty_site_or_its_periodic_image_Å": 2.96, "neighbours_Å": [["O", 1.56], ["O", 1.6], ["O", 1.6], ["O", 1.79]]}, {"atom": "another O (number 97)", "moved_Å": 1.84, "nearest_site": "O", "from_that_site_Å": 1.29, "from_the_nearest_empty_site_or_its_periodic_image_Å": 2.32, "neighbours_Å": [["Si", 1.6], ["Si", 1.64]]}, {"atom": "another O (number 95)", "moved_Å": 1.68, "nearest_site": "O", "from_that_site_Å": 1.68, "from_the_nearest_empty_site_or_its_periodic_image_Å": 2.68, "neighbours_Å": [["Si", 1.56], ["Si", 1.8]]}, {"atom": "another O (number 93)", "moved_Å": 1.13, "nearest_site": "O", "from_that_site_Å": 1.13, "from_the_nearest_empty_site_or_its_periodic_image_Å": 2.16, "neighbours_Å": [["Si", 1.63], ["Si", 1.64]], "note": "It keeps the neighbours that it started with."}, {"atom": "another O (number 6)", "moved_Å": 0.93, "nearest_site": "O", "from_that_site_Å": 0.93, "from_the_nearest_empty_site_or_its_periodic_image_Å": 1.36, "neighbours_Å": [["O", 1.47], ["Si", 1.68]]}], "atoms_that_took_a_like_atom's_site": 0, "stored_energy_eV": 11.9, "stored_as_percent_of_the_kick": 33}, "energies_by_method": {"about": "Single points in VASP, without spin, on the r²SCAN structures from the kick of 35.7 eV, each less the perfect cell's energy in the same method. They show how far the methods agree on the energies behind the threshold, and aren't thresholds themselves.", "potential_energy_of_its_highest_frame": {"r²SCAN": {"eV": 29.33}, "PBEsol": {"eV": 26.99, "percent_over_r²SCAN": -8.0}, "RPBE": {"eV": 27.28, "percent_over_r²SCAN": -7.0}, "HSE06": {"eV": 30.81, "percent_over_r²SCAN": 5.1}, "with_other_settings": {"r²SCAN on four k-points": {"eV": 29.33, "percent_over_r²SCAN": 0.0}}, "the_methods_agree_on_its_sign": true}, "energy_stored_in_the_relaxed_damage": {"r²SCAN": {"eV": 11.9}, "PBEsol": {"eV": 11.26, "percent_over_r²SCAN": -5.4}, "RPBE": {"eV": 11.72, "percent_over_r²SCAN": -1.5}, "HSE06": {"eV": 12.25, "percent_over_r²SCAN": 2.9}, "with_other_settings": {"r²SCAN on four k-points": {"eV": 11.9, "percent_over_r²SCAN": 0.0}}, "the_methods_agree_on_its_sign": true}, "spin": "In r²SCAN, a start from parallel moments on the atoms around the damage finds no lower state with spin."}, "projectiles_from_r²SCAN's_threshold_for_any_damage": {"about": "The least energy with which each could hand a free atom of this element 34.2 eV, in one head-on collision. These aren't a real ion's thresholds: it loses energy on its way in and pushes on several atoms at once, but in a compound can hand on more by way of another element's atom.", "ions_eV": {"H": 256.0, "He": 78.3, "B": 42.6, "F": 35.5, "Ar": 35.3, "As": 43.1, "Xe": 58.9}, "electron_keV": 331.0}, "structures": {"about": "Lengths are in Å, positions are Cartesian, and atoms are counted from 0.", "primitive_cell": {"symbols": ["Si", "Si", "Si", "O", "O", "O", "O", "O", "O"], "cell": [[4.9076, 0.0, 0.0], [-2.4538, 4.2501, 0.0], [0.0, 0.0, 5.4025]], "positions": [[2.2936, 0.0, 3.6016], [3.7608, 1.9863, 1.8008], [1.307, 2.2638, 0.0], [-1.0976, 3.095, 2.9776], [0.3223, 1.752, 1.1768], [0.7753, 3.6532, 4.7784], [3.2291, 0.5969, 2.4248], [1.3562, 1.1551, 4.2256], [2.7761, 2.4981, 0.624]]}, "struck_atom_of_the_primitive_cell": 0, "supercell_in_primitive_vectors": [[-1, -3, 1], [3, 1, -1], [0, 2, 2]], "struck_atom_of_the_supercell": {"number": 0, "starts_at": [7.2, -8.5, 9.005]}, "supercell_after_the_kick_of_35.7_eV": {"symbols": ["Si", "Si", "Si", "O", "O", "O", "O", "O", "O", "Si", "Si", "Si", "O", "O", "O", "O", "O", "O", "Si", "Si", "Si", "O", "O", "O", "O", "O", "O", "Si", "Si", "Si", "O", "O", "O", "O", "O", "O", "Si", "Si", "Si", "O", "O", "O", "O", "O", "O", "Si", "Si", "Si", "O", "O", "O", "O", "O", "O", "Si", "Si", "Si", "O", "O", "O", "O", "O", "O", "Si", "Si", "Si", "O", "O", "O", "O", "O", "O", "Si", "Si", "Si", "O", "O", "O", "O", "O", "O", "Si", "Si", "Si", "O", "O", "O", "O", "O", "O", "Si", "Si", "Si", "O", "O", "O", "O", "O", "O", "Si", "Si", "Si", "O", "O", "O", "O", "O", "O", "Si", "Si", "Si", "O", "O", "O", "O", "O", "O", "Si", "Si", "Si", "O", "O", "O", "O", "O", "O", "Si", "Si", "Si", "O", "O", "O", "O", "O", "O", "Si", "Si", "Si", "O", "O", "O", "O", "O", "O", "Si", "Si", "Si", "O", "O", "O", "O", "O", "O", "Si", "Si", "Si", "O", "O", "O", "O", "O", "O", "Si", "Si", "Si", "O", "O", "O", "O", "O", "O", "Si", "Si", "Si", "O", "O", "O", "O", "O", "O"], "cell": [[2.4538, -12.7503, 5.4025], [12.269, 4.2501, -5.4025], [-4.9076, 8.5002, 10.8049]], "positions": [[7.98, -11.01, 9.78], [8.43, -6.3, 7.4], [6.06, -6.29, 5.44], [3.7, -5.31, 8.39], [5.04, -6.74, 6.58], [5.58, -4.73, 10.19], [7.83, -7.39, 8.53], [6.6, -6.78, 9.06], [7.49, -6.02, 6.13], [4.69, -4.17, 8.97], [6.22, -2.3, 7.15], [3.77, -2.03, 5.31], [1.44, -1.04, 8.32], [2.71, -2.44, 6.46], [3.25, -0.49, 10.2], [5.66, -3.68, 7.77], [3.79, -2.95, 9.53], [5.25, -1.85, 5.93], [4.94, -4.29, 14.29], [6.27, -2.13, 12.59], [3.79, -1.91, 10.77], [1.35, -1.13, 13.73], [2.83, -2.47, 11.95], [3.19, -0.74, 15.58], [5.92, -3.56, 13.24], [3.9, -3.21, 14.92], [5.27, -1.74, 11.37], [2.27, -0.13, 3.56], [3.83, 1.68, 1.89], [1.43, 2.4, 0.26], [-1.29, 3.21, 2.94], [0.3, 1.85, 1.29], [0.65, 3.54, 4.69], [3.03, 0.3, 2.19], [1.36, 1.04, 4.2], [2.8, 2.65, 1.1], [2.43, 0.09, 8.93], [3.79, 1.98, 6.98], [1.14, 2.16, 5.36], [-0.97, 3.29, 8.26], [0.04, 1.62, 6.42], [0.82, 3.72, 10.19], [3.45, 0.59, 7.76], [1.51, 1.31, 9.47], [2.51, 2.47, 6.14], [2.27, -0.03, 14.45], [3.74, 2.04, 12.68], [1.39, 2.31, 10.74], [-1.13, 3.05, 13.59], [0.41, 1.67, 11.88], [0.68, 3.55, 15.5], [3.19, 0.68, 13.34], [1.28, 1.04, 15.13], [2.82, 2.54, 11.44], [0.01, 4.36, 8.94], [1.54, 6.17, 6.97], [-1.12, 6.58, 5.42], [-3.62, 7.6, 8.45], [-2.09, 6.32, 6.68], [-1.65, 7.93, 10.24], [1.02, 4.86, 7.78], [-0.95, 5.52, 9.53], [0.41, 6.67, 5.91], [-0.22, 4.18, 14.31], [1.3, 6.19, 12.62], [-1.11, 6.52, 10.8], [-3.52, 7.1, 13.95], [-2.14, 5.92, 11.91], [-1.54, 7.9, 15.47], [0.77, 4.78, 13.18], [-1.15, 5.33, 14.95], [0.34, 6.76, 11.45], [9.61, -4.19, 3.67], [11.15, -2.34, 1.79], [8.66, -2.11, -0.03], [6.2, -1.25, 3.05], [7.68, -2.5, 1.2], [7.98, -0.5, 4.9], [10.68, -3.7, 2.56], [8.76, -2.92, 4.2], [10.13, -1.92, 0.62], [9.78, -4.13, 8.98], [11.14, -2.01, 7.26], [8.65, -1.87, 5.43], [6.26, -1.17, 8.32], [7.71, -2.52, 6.58], [8.27, -0.54, 10.0], [10.73, -3.44, 7.89], [9.01, -3.08, 9.89], [10.12, -1.59, 6.07], [6.99, 0.01, 3.69], [8.65, 1.85, 1.76], [6.2, 2.1, -0.08], [4.28, 2.15, 3.39], [5.16, 1.47, 1.01], [6.04, 4.9, 5.86], [7.99, 0.6, 2.53], [6.59, 2.96, 4.17], [7.62, 2.4, 0.64], [7.15, 0.01, 8.96], [8.78, 2.08, 7.37], [7.13, 3.93, 5.32], [4.12, 3.1, 8.1], [5.02, 1.73, 5.94], [5.59, 3.52, 10.27], [7.91, 0.78, 7.75], [6.14, 1.0, 9.74], [7.97, 3.06, 6.36], [7.07, 0.06, 14.53], [8.61, 2.01, 12.67], [6.15, 2.15, 10.88], [3.73, 3.21, 13.8], [5.23, 1.72, 12.14], [5.4, 3.62, 15.77], [8.11, 0.69, 13.45], [6.08, 1.14, 15.21], [7.66, 2.36, 11.41], [4.82, 4.22, 9.03], [6.17, 6.21, 7.08], [3.94, 6.67, 5.19], [1.69, 7.33, 8.08], [2.9, 5.82, 6.14], [3.31, 7.81, 10.12], [5.9, 5.06, 8.23], [3.69, 5.21, 9.67], [5.22, 7.1, 6.03], [14.41, -4.22, 3.62], [15.88, -2.17, 1.82], [13.54, -1.97, -0.08], [11.25, -1.17, 2.91], [12.58, -2.56, 1.08], [13.16, -0.54, 4.71], [15.31, -3.53, 2.48], [13.47, -3.13, 4.36], [14.94, -1.6, 0.63], [12.15, 0.0, 3.56], [13.56, 2.08, 1.76], [11.05, 2.21, -0.01], [8.92, 3.04, 2.84], [10.07, 1.49, 1.08], [10.59, 3.55, 4.86], [13.05, 0.7, 2.42], [11.14, 1.07, 4.24], [12.46, 2.59, 0.69], [12.17, 0.13, 9.11], [13.63, 1.97, 7.19], [11.13, 2.14, 5.45], [9.06, 2.91, 8.72], [10.16, 1.64, 6.64], [10.83, 3.82, 10.39], [13.13, 0.61, 7.89], [11.42, 1.35, 9.84], [12.62, 2.4, 6.0], [9.67, 4.13, 3.69], [11.0, 6.34, 1.84], [8.39, 6.48, 0.19], [6.17, 7.81, 2.83], [7.41, 5.94, 1.4], [8.29, 7.61, 4.43], [10.45, 5.14, 2.77], [8.41, 4.94, 4.58], [9.85, 6.79, 0.81], [9.88, 4.24, 9.14], [11.2, 6.1, 7.1], [8.68, 6.46, 5.46], [6.1, 7.44, 8.25], [7.82, 6.35, 6.77], [8.07, 7.87, 10.02], [10.73, 4.74, 7.84], [8.87, 5.39, 9.6], [10.25, 6.44, 5.8], [7.11, 8.49, 8.85], [8.69, 10.47, 7.19], [6.36, 10.95, 5.45], [3.69, 11.74, 8.36], [5.32, 10.57, 6.62], [5.47, 12.11, 10.32], [8.05, 9.07, 7.63], [6.31, 9.74, 9.53], [7.79, 11.29, 6.1]]}}, "run_times": ["r²SCAN relaxation of the crystal's own cell in VASP (9 atoms): 445 s on 16 vCPUs (AMD EPYC).", "r²SCAN relaxation in VASP (180 atoms): 1,150 s on 32 vCPUs (AMD EPYC).", "a leg of a r²SCAN trajectory in VASP, 25 runs (180 atoms): 639 to 4,616 s each on 32 vCPUs (AMD EPYC, Intel Xeon).", "r²SCAN relaxation after a trajectory, in VASP (180 atoms): 1,733 s on 32 vCPUs (Intel Xeon).", "single points in VASP (r²SCAN, PBEsol, RPBE), 3 runs (180 atoms): 288 to 644 s each on 32 vCPUs (AMD EPYC, Intel Xeon).", "single point in VASP (r²SCAN), 4 runs (180 atoms): 357 to 2,737 s each on 32 vCPUs (AMD EPYC).", "single points in VASP (r²SCAN, HSE06), 3 runs (180 atoms): 1,352 to 3,642 s each on 32 vCPUs (AMD EPYC, Intel Xeon).", "r²SCAN single point in VASP, with Bader's charges by critic2 (180 atoms): 228 s on 32 vCPUs (Intel Xeon)."]}